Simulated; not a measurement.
{"formula": "BeSe", "space_group": "P4_2/mnm", "property": "surface energy and band edges", "of": {"face": "(1 1 0)", "termination": "half a plane of Be2Se2, with Be at 1.50 Å beneath it as cut"}, "method": {"name": "r²SCAN on a slab, with HSE06 for the band edges that are marked so", "program": "dft", "known_error": "In our tests on ten faces, ionisation energies were on average 0.4 eV off in HSE06 and 0.8 in r²SCAN, and up to 1.1 and 1.7 too low (MgO), and seven faces' affinities 0.3 and 0.4 eV off on average, and up to 0.9 and 1.2; the surface energy is untested."}, "notes": ["The cut leaves half of one plane on each side, and a face that ends in a whole plane can have very different values.", "The cut breaks 12.3 Be–Se (2.26 Å) bonds per nm², for the two new faces together.", "The slab is bare and stoichiometric. A learned potential (PET-OMat) chose its cut and starting positions, from which r²SCAN relaxed it, with its middle held. A reconstruction may have been missed.", "The remaining notes are on the crystal's structure and ground state.", "The gap in r²SCAN is typically 20 to 30% too narrow, by our tests."], "structure": {"cell": {"a": 6.267, "c": 3.666}, "sites": [["Be", "4f", 0.1691, 0.1691, 0], ["Se", "4g", 0.191, 0.809, 0]], "relaxed_in": "r²SCAN", "starting_structure": "a calculated one from the Alexandria database", "slab": {"atoms": 40, "thickness_A": 22.2, "surface_cell": {"a": 3.67, "b": 8.86, "gamma": 90.0}}}, "values": {"surface_energy_J_per_m2": 0.46, "ionisation_energy_eV": 6.16, "electron_affinity_eV": 2.83, "ionisation_energy_hse06_eV": 6.44, "electron_affinity_hse06_eV": 2.71, "gap_at_face_eV": 3.33, "tensile_surface_stress_averaged_over_directions_N_per_m": 0.5, "outer_atoms_move_out_from_slab_middle_A": {"Be": -0.61, "Se": -0.01}}, "ground_state": {"method": "r²SCAN", "program": "dft", "energy_above_hull_meV_per_atom": 62, "magnetic_order": "none"}, "notes_on_the_results": {"notes": ["The remaining notes are on the crystal's structure and ground state.", "The crystal lies 62 meV per atom above another structure of this formula, one from the Materials Project in space group F-43m."]}, "run_times": {"this_property": ["The learned potential PET-OMat, first guess at the structure, which DFT may not use (8 atoms): 7 s on 4 vCPUs (AMD EPYC).", "The learned potential PET-OMat, screening and relaxations of candidate slabs, 3 runs (at most 128 atoms): from 26 s (1 face) to 3.7 min (13 faces) on 16 vCPUs, summing to 4.7 min.", "r²SCAN relaxation in a fixed cell, 5 runs (cell with vacuum): from 4 s (16 atoms, 15 k-points, 4 steps) to 30 s (40 atoms, 10 k-points, 4 steps) on 16 vCPUs, summing to 71 s.", "r²SCAN relaxation in a fixed cell (24 atoms, 9 k-points, cell with vacuum, 4 steps): 30 s on 4 vCPUs (Intel Xeon).", "r²SCAN single point, 11 runs: from 8 s (8 atoms, 96 k-points) to 55 s (40 atoms, 16 k-points, cell with vacuum) on 4 vCPUs (Intel Xeon), summing to 4.2 min.", "r²SCAN single point (40 atoms, 18 k-points, cell with vacuum): 21 s on 16 vCPUs (Intel Xeon).", "r²SCAN single point with band energies, 3 runs (cell with vacuum): from 19 s (24 atoms, 24 k-points, bands at 26 k-points) to 47 s (40 atoms, 18 k-points, bands at 26 k-points) on 16 vCPUs (Intel Xeon), summing to 1.8 min.", "r²SCAN single point with band energies, 2 runs (8 atoms, bands at 1 k-point): 6 s (45 k-points) and 6 s (54 k-points) on 4 vCPUs (Intel Xeon).", "HSE06 single point with band energies (8 atoms, 45 k-points, bands at 5 k-points): 13 s on 16 vCPUs (AMD EPYC).", "HSE06 single point, 3 runs (cell with vacuum): from 16 s (24 atoms, 4 k-points) to 20 s (16 atoms, 8 k-points) on 16 vCPUs, summing to 55 s.", "Together these used 2.8 vCPU-hours.", "These runs were for 3 cuts of its faces together."]}}